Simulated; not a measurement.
{"formula": "Lu", "space_group": "P6_3/mmc", "property": "relaxed structure and ground state", "method": {"name": "OFR2", "program": "VASP 6.6.1", "in_general": "The crystal is relaxed with density functional theory in VASP, a plane-wave PAW code, using OFR2, a meta-GGA functional that takes the density's Laplacian in place of the orbitals' kinetic energy, with spin. DFT starts from a learned potential's guess (PET-MAD or PET-OMat) where that lies near the starting structure, and from the starting structure too where the guess goes far. A few collinear magnetic orders are tried wherever a moment survives, and the relaxation keeps the starting symmetry unless such an order lowers it. All this is at 0 K, for perfectly ordered crystals, without zero-point energy, spin–orbit coupling, a Hubbard U or long-range dispersion forces. VASP gives the energies, forces and stresses, and our own optimiser moves the atoms and the cell, with the stress corrected for the finite cutoff. In our tests 14 of 17 magnets with up to four atoms gave a result, for 4 to 38 core-hours each, and most larger ones hadn't after three hours on 16 CPUs. Its stress missed its energy's slope by enough to move the volumes of elemental H, Mn and Fe by 4 to 5%, and its forces on Zr were noisy by up to 0.08 eV/Å. Two elements that it doesn't take here converged in it to energies that seem too low by over 0.1 eV per atom, and a compound could do the same."}, "values": {"volume_Å3_per_atom": 28.09, "density_g_per_cm3": 10.34, "formation_energy_eV_per_atom": 0.0, "band_gap_eV": 0.0, "magnetic_order": "none"}, "structure": {"cell": {"a": 3.467, "c": 5.396}, "sites": [["Lu", "2c", "1/3", "2/3", 0.25]], "relaxed_in": "OFR2", "starting_structure": "a measured one from the Crystallography Open Database", "before_relaxation": {"space_group": "P6_3/mmc", "cell": {"a": 3.51, "c": 5.567}, "sites": [["Lu", "2c", "1/3", "2/3", 0.25]]}}, "measured": ["Measured at an unlisted temperature: a = 3.510 Å and c = 5.567 Å (Harris and Raynor, Journal of the Less-Common Metals 17, 336, 1969; COD 1538083). The relaxed volume is 5.4% smaller."], "notes_on_the_results": {"notes": ["Relaxed Lu: space group P6_3/mmc, 2 atoms in the primitive cell, 28.09 Å³ per atom, 10.34 g/cm³", "Neighbours: Lu has 12 Lu (6 at 3.36 and 6 at 3.47 Å) [anticuboctahedron].", "Formation energy: 0.000 eV per atom, from hcp Lu (space group P6_3/mmc).", "Magnetism: no moments. No lower state came from starting with parallel or opposed spins.", "Band gap (OFR2): none, so it is a metal. The density of states at the Fermi level, averaged over about 0.1 eV, is 1.67 per eV per atom."]}, "run_times": {"this_calculation": ["VASP, OFR2 single point, 5 runs (2 atoms, light settings): from 40 s (847 k-points) to 28 min (847 k-points, spin-polarised) on 4 vCPUs (Intel Xeon), summing to 32 min.", "VASP, OFR2 single point, 2 runs (4 atoms, 504 k-points, spin-polarised, light settings): 39 to 70 min each on 16 vCPUs.", "The learned potential PET-OMat, finite-difference Hessian to precondition DFT's relaxation, 2 runs (2 atoms): 9 to 16 s each on 4 vCPUs (Intel Xeon).", "VASP, OFR2 relaxation, 2 runs (2 atoms, 4 steps): 3.5 min (1,152 k-points) and 3.8 min (2,250 k-points) on 16 vCPUs.", "VASP, OFR2 single point with band energies (2 atoms, 968 k-points, bands at 174 k-points): 2.0 min on 16 vCPUs (AMD EPYC).", "Together these used 34 vCPU-hours."]}}